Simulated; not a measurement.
{"formula": "Cs4BiSbCl12", "space_group": "I4_1/amd", "property": "orbital make-up of the electronic states", "method": {"name": "r²SCAN+rVV10, with Löwdin's projections of the states", "program": "our DFT code", "known_error": "In our tests on 61 crystals, our DFT code and VASP agreed within 0.05 eV on a centre and 1 point on a share nine times in ten, but another choice of orbitals often changes a share by 10 to 60% of itself, and typically moves a centre by 0.1 eV, or by 0.3 for an early metal's d and 0.7 for a metal's p."}, "notes": ["Our DFT code projects the states on free atoms' orbitals, made orthogonal by Löwdin's method, and our own script averages over energy, so counts and shares are approximate.", "A shell's centre is the mean energy of the middle 80% of its filled states, over all its element's atoms, and its marks are the means around their 10% and 90% points. Its count includes its share of the bonds, so a formally empty shell has one too.", "Energies are from the valence-band top, and states are counted down to −17 eV. A shell may have gaps between its marks, so its centre is a mean and needn't be a level. Weight in a distant band can pull a mark far out, and the centre too.", "The shares of the highest filled and the lowest empty state are means over any states that are degenerate with them. Those within 0.3 eV can differ, since a flatter band nearby can outweigh that state.", "The rest of the states lies in shells that aren't named, such as most elements' outer s, or in no orbital, as between the atoms. Most metals' empty p shells aren't projected on, so their neighbours' counts and shares take in part of that weight.", "The empty d shell of Cs isn't projected on, so the other atoms' shares take in part of that weight.", "These states are calculated without spin–orbit coupling, which would split Bi 6p, Cs 5p and Sb 5p."], "caution": "The crystal's structure or ground state is in some doubt; see the notes after the results.", "values": {"filled_shells": {"Cs 5p": {"electrons_per_atom": 6.0, "centre_eV": -7.0, "lower_mark_eV": -7.1, "upper_mark_eV": -6.7}, "Bi 6s": {"electrons_per_atom": 2.0, "centre_eV": -8.9, "lower_mark_eV": -13.1, "upper_mark_eV": -1.2}, "Bi 6p": {"electrons_per_atom": 1.9, "centre_eV": null, "lower_mark_eV": null, "upper_mark_eV": -3.0}, "Sb 5s": {"electrons_per_atom": 0.9, "centre_eV": -9.7, "lower_mark_eV": -9.7, "upper_mark_eV": -9.6}, "Sb 5p": {"electrons_per_atom": 2.2, "centre_eV": null, "lower_mark_eV": null, "upper_mark_eV": -5.6}, "Cl 3p": {"electrons_per_atom": 5.5, "centre_eV": -2.45, "lower_mark_eV": -4.6, "upper_mark_eV": -1.3}}, "shares_within_0.3_eV_of_the_valence_band_top_percent": {"Cl 3p": 83, "Bi 6s": 16, "the rest": 1}, "shares_within_0.3_eV_of_the_conduction_band_bottom_percent": {"Cl 3p": 64, "Sb 5s": 32, "the rest": 3}, "shares_of_the_highest_filled_state_percent": {"Cl 3p": 84, "Bi 6s": 16, "the rest": 1}, "shares_of_the_lowest_empty_state_percent": {"Cl 3p": 64, "Sb 5s": 32, "the rest": 4}}, "structure": {"origin_choice": 2, "cell": {"a": 10.331, "c": 20.942}, "sites": [["Cs", "16f", 0.2304, 0, 0], ["Bi", "4a", 0, 0.75, 0.125], ["Sb", "4b", 0, 0.25, 0.375], ["Cl", "8e", 0, 0.25, 0.004], ["Cl", "8e", 0, 0.25, 0.2603], ["Cl", "16h", 0, 0.0119, 0.1302], ["Cl", "16h", 0, 0.0178, 0.3759]], "relaxed_in": "r²SCAN+rVV10", "starting_structure": "a calculated one from the Materials Project"}, "ground_state": {"method": "r²SCAN+rVV10", "program": "our DFT code", "energy_above_hull_meV_per_atom": 0, "magnetic_order": "none"}, "notes_on_the_results": {"notes": ["Part of Bi 6p lies far down, among the s bands, which pull its lower mark down to −14.1 eV, and can pull its centre too, which comes out at −4.79 eV, so neither is given as a value.", "Part of Sb 5p lies far down, among the s bands, which pull its lower mark down to −15.9 eV, and can pull its centre too, which comes out at −8.65 eV, so neither is given as a value.", "The highest energy at which Cs 5p holds most of the states is −6.86 eV, and the next band begins 1.00 eV above that.", "The remaining notes are on the crystal's structure and ground state.", "The ground state's band edges weren't searched for again with spin–orbit coupling, so its gap with that may be too wide.", "Spin–orbit coupling narrows the gap in r²SCAN+rVV10 little, if at all. In our tests on such compounds of Pb, Bi or Po, that gap was typically 20 to 30% narrower than HSE06's, which may itself be too wide."]}, "run_times": {"this_property": ["Our DFT code, r²SCAN+rVV10 single point with density of states (36 atoms, 4×4×4 k-mesh, 6×6×6 k-mesh for the density of states): 69 s on 16 vCPUs (AMD EPYC)."]}}